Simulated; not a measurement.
{"series": "Core levels of the products of the adsorption of the disubstituted silanes, SiH2X2, on bare C54-TiSi₂(001)", "what_changes": "the group X", "about": "These values are gathered from the members' own records, and the series may have further members that aren't given here. A pair of members is compared in the methods that have both. The methods disagree on it if two put it in opposite orders, each by more than any stated margin, and it's otherwise too close to tell if one is within that margin. Signs are counted likewise. A percentage is null where the mean size is within the margin. Agreement between methods doesn't show that they're right.", "quantities": [{"quantity": "Si 2p3/2 binding energy from the Fermi level, in eV", "methods_and_checks": ["Plane-wave PAW DFT in VASP 6.6.1, as the difference of total energies with and without a core hole, corrected on a surface for the hole's periodic images. Each functional takes the same structure, which r²SCAN+rVV10 in our DFT code relaxed, mostly from a learned potential's proposal. Each element's binding energies are tied to one measured line, so the functionals' agreement on their size shows little, and it's their changes between members that test them. The runs have a frozen core, and on our test molecules r²SCAN's 2p shifts of Al, Si, P and S were on average 6 to 7% larger than all-electron PySCF's, by up to 0.6 eV, and some metals' were off by as large a share or more. A small shift whose initial- and final-state parts nearly cancel can be off by a larger one. A member with unlike atoms of an element gives the sort that its note names. Unless the quantity names an element, that atom can be of another element from one member to the next, as the one that binds comes first. Outside metals each face has its own zero, its vacuum level, so a change of binding energy between faces includes that of their potentials, and spectra wouldn't show it as it stands. Members can differ in their site and coverage, and their own records have the known errors."], "members": [{"member": "SiH2Cl2", "note": "2p3/2 of Si in SiH2, bonded to 2 H, and to 2 Si and Ti of the surface; its sort is unchecked against measurements", "r²SCAN": 99.39, "RPBE": 99.44, "PBEsol": 99.51}, {"member": "SiH2I2", "note": "2p3/2 of Si in SiH2, bonded to 2 H, and to 2 Si and Ti of the surface; its sort is unchecked against measurements", "r²SCAN": 99.4, "RPBE": 99.45, "PBEsol": 99.52}, {"member": "SiH2(NHtBu)2", "note": "2p3/2 of Si in C8H21N2Si, bonded to H and 2 N, and to Si of the surface; its sort is unchecked against measurements", "r²SCAN": 101.2, "RPBE": 101.14, "PBEsol": 101.16}], "agreement": {"margin": 0.1, "all methods": {"on_each_member's_sign": {"agree": 3, "disagree": 0}, "on_each_pair's_order": {"agree": 2, "disagree": 0, "too_close_to_tell": 1}}, "RPBE against r²SCAN": {"on_each_member's_sign": {"agree": 3, "disagree": 0}, "on_each_pair's_order": {"agree": 2, "disagree": 0, "too_close_to_tell": 1}, "mean_difference": 0.0133, "mean_absolute_difference_as_percent_of_the_mean_size": 0.1, "mean_absolute_difference_in_changes_between_members_as_percent_of_their_mean_size": 6.1}, "PBEsol against r²SCAN": {"on_each_member's_sign": {"agree": 3, "disagree": 0}, "on_each_pair's_order": {"agree": 2, "disagree": 0, "too_close_to_tell": 1}, "mean_difference": 0.0667, "mean_absolute_difference_as_percent_of_the_mean_size": 0.1, "mean_absolute_difference_in_changes_between_members_as_percent_of_their_mean_size": 8.8}}}, {"quantity": "shift of the named atom's line from the free molecule's, in eV", "methods_and_checks": ["Plane-wave PAW DFT in VASP 6.6.1, as the difference of total energies with and without a core hole, corrected on a surface for the hole's periodic images. Each functional takes the same structure, which r²SCAN+rVV10 in our DFT code relaxed, mostly from a learned potential's proposal. Each element's binding energies are tied to one measured line, so the functionals' agreement on their size shows little, and it's their changes between members that test them. The runs have a frozen core, and on our test molecules r²SCAN's 2p shifts of Al, Si, P and S were on average 6 to 7% larger than all-electron PySCF's, by up to 0.6 eV, and some metals' were off by as large a share or more. A small shift whose initial- and final-state parts nearly cancel can be off by a larger one. A member with unlike atoms of an element gives the sort that its note names. Unless the quantity names an element, that atom can be of another element from one member to the next, as the one that binds comes first. Outside metals each face has its own zero, its vacuum level, so a change of binding energy between faces includes that of their potentials, and spectra wouldn't show it as it stands. Members can differ in their site and coverage, and their own records have the known errors."], "members": [{"member": "SiH2Cl2", "note": "2p3/2 of Si in SiH2, bonded to 2 H, and to 2 Si and Ti of the surface; counted from free SiH2Cl2's Si bonded to 2 H and 2 Cl; its sort is unchecked against measurements", "r²SCAN": -5.69, "RPBE": -5.59, "PBEsol": -5.38}, {"member": "SiH2I2", "note": "2p3/2 of Si in SiH2, bonded to 2 H, and to 2 Si and Ti of the surface; counted from free SiH2I2's Si bonded to 2 H and 2 I; its sort is unchecked against measurements", "r²SCAN": -4.86, "RPBE": -4.73, "PBEsol": -4.61}, {"member": "SiH2(NHtBu)2", "note": "2p3/2 of Si in C8H21N2Si, bonded to H and 2 N, and to Si of the surface; counted from free SiH2(NHtBu)2's Si bonded to 2 H and 2 N; its sort is unchecked against measurements", "r²SCAN": -1.31, "RPBE": -1.37, "PBEsol": -1.21}], "agreement": {"margin": 0.1, "all methods": {"on_each_member's_sign": {"agree": 3, "disagree": 0}, "on_each_pair's_order": {"agree": 3, "disagree": 0}}, "RPBE against r²SCAN": {"on_each_member's_sign": {"agree": 3, "disagree": 0}, "on_each_pair's_order": {"agree": 3, "disagree": 0}, "mean_difference": 0.0567, "mean_absolute_difference_as_percent_of_the_mean_size": 2.4, "mean_absolute_difference_in_changes_between_members_as_percent_of_their_mean_size": 4.3}, "PBEsol against r²SCAN": {"on_each_member's_sign": {"agree": 3, "disagree": 0}, "on_each_pair's_order": {"agree": 3, "disagree": 0}, "mean_difference": 0.22, "mean_absolute_difference_as_percent_of_the_mean_size": 5.6, "mean_absolute_difference_in_changes_between_members_as_percent_of_their_mean_size": 4.8}}}, {"quantity": "shift from the substrate's own line, of a surface atom that the species has changed, in eV", "methods_and_checks": ["Plane-wave PAW DFT in VASP 6.6.1, as the difference of total energies with and without a core hole, corrected on a surface for the hole's periodic images. Each functional takes the same structure, which r²SCAN+rVV10 in our DFT code relaxed, mostly from a learned potential's proposal. Each element's binding energies are tied to one measured line, so the functionals' agreement on their size shows little, and it's their changes between members that test them. The runs have a frozen core, and on our test molecules r²SCAN's 2p shifts of Al, Si, P and S were on average 6 to 7% larger than all-electron PySCF's, by up to 0.6 eV, and some metals' were off by as large a share or more. A small shift whose initial- and final-state parts nearly cancel can be off by a larger one. A member with unlike atoms of an element gives the sort that its note names. Unless the quantity names an element, that atom can be of another element from one member to the next, as the one that binds comes first. Outside metals each face has its own zero, its vacuum level, so a change of binding energy between faces includes that of their potentials, and spectra wouldn't show it as it stands. Members can differ in their site and coverage, and their own records have the known errors."], "members": [{"member": "SiH2Cl2", "note": "2p3/2 of surface Ti bonded to 8 Si, and to Cl of the species; its sort is unchecked against measurements", "r²SCAN": 0.89, "RPBE": 0.82, "PBEsol": 0.81}, {"member": "SiH2I2", "note": "2p3/2 of surface Ti bonded to 8 Si, and to I of the species; its sort is unchecked against measurements", "r²SCAN": 0.72, "RPBE": 0.65, "PBEsol": 0.65}, {"member": "SiH2(NHtBu)2", "note": "2p3/2 of surface Ti bonded to 8 Si, and to N of the species; its sort is unchecked against measurements", "r²SCAN": 0.73, "RPBE": 0.67, "PBEsol": 0.68}], "agreement": {"margin": 0.1, "all methods": {"on_each_member's_sign": {"agree": 3, "disagree": 0}, "on_each_pair's_order": {"agree": 2, "disagree": 0, "too_close_to_tell": 1}}, "RPBE against r²SCAN": {"on_each_member's_sign": {"agree": 3, "disagree": 0}, "on_each_pair's_order": {"agree": 2, "disagree": 0, "too_close_to_tell": 1}, "mean_difference": -0.0667, "mean_absolute_difference_as_percent_of_the_mean_size": 8.5, "mean_absolute_difference_in_changes_between_members_as_percent_of_their_mean_size": 5.9}, "PBEsol against r²SCAN": {"on_each_member's_sign": {"agree": 3, "disagree": 0}, "on_each_pair's_order": {"agree": 2, "disagree": 0, "too_close_to_tell": 1}, "mean_difference": -0.0667, "mean_absolute_difference_as_percent_of_the_mean_size": 8.5, "mean_absolute_difference_in_changes_between_members_as_percent_of_their_mean_size": 17.6}}}]}